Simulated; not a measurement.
{"formula": "Rb2TeSe2", "space_group": "Cmc2_1", "property": "effective masses", "method": {"name": "r²SCAN+rVV10 without spin–orbit coupling or phonons, as the bare bands' conductivity masses, averaged over each edge's carriers at 300 K", "program": "The DFT code and BoltzTraP2 26.3.1", "known_error": "In our tests against HSE06 with spin–orbit coupling, r²SCAN's mean masses were 8% off for the electrons of 12 semiconductors and 13% off for the holes of nine, which were mostly too light."}, "notes": ["A carrier's mass is the harmonic mean over directions.", "The distance to the next band is the least at one k-point, among the states within 0.1 eV of the edge.", "Spin–orbit coupling on its heavy atoms can change the masses markedly.", "Coordinates of k are in the reciprocal axes of the conventional cell.", "The remaining notes are on the crystal's structure and ground state.", "Without spin–orbit coupling, a narrow gap in r²SCAN+rVV10 of a compound of Sb, Te, Hg or Tl can be too wide as well as too narrow."], "structure": {"cell": {"a": 7.917, "b": 10.927, "c": 7.972}, "sites": [["Rb", "4a", 0, 0.0767, 0], ["Rb", "4a", 0, 0.3996, 0.2], ["Te", "4a", 0, 0.279, 0.6419], ["Se", "8b", 0.2544, 0.1609, 0.3386]], "relaxed_in": "r²SCAN+rVV10", "starting_structure": "a calculated one from the Materials Cloud three-dimensional crystals database, as copied in the data set Massive Atomic Diversity"}, "values": {"electron_mass_mₑ": 0.53, "electron_masses_by_direction_mₑ": {"along a": 0.28, "along c": 0.48, "along b": 25}, "electron_density_of_states_mass_mₑ": 1.5, "effective_density_of_conduction_states_at_300_K_per_cm3": 4.8e+19, "conduction_bottom_at": "near k = (0, 0.53, 0)", "distance_to_the_next_conduction_band_eV": 0.31, "hole_mass_mₑ": 1.3, "hole_masses_by_direction_mₑ": {"along c": 1.0, "along a": 1.2, "along b": 2.0}, "hole_density_of_states_mass_mₑ": 2.0, "effective_density_of_valence_states_at_300_K_per_cm3": 6.9e+19, "valence_top_at": "near k = (0, 1, 0.25)", "distance_to_the_next_valence_band_eV": 0.27}, "ground_state": {"method": "r²SCAN+rVV10", "program": "dft", "energy_above_hull_meV_per_atom": 0, "magnetic_order": "none"}, "run_times": {"this_property": ["r²SCAN+rVV10 single point with band energies, 2 runs (10 atoms, 32 k-points): 13 s (bands at 2 k-points) and 36 s (bands at 36 k-points) on 4 vCPUs (AMD EPYC).", "r²SCAN+rVV10 single point with band energies, 5 runs (10 atoms, 32 k-points): from 16 s (bands at 254 k-points) to 32 s (bands at 320 k-points) on 16 vCPUs (AMD EPYC), summing to 2.1 min.", "BoltzTraP2, band interpolation and Boltzmann transport (10 atoms, 4 bands, 714 irreducible k-points): 15 s on 4 vCPUs (AMD EPYC).", "Together these used 39 vCPU-minutes."]}}